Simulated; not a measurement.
{"formula": "Ag7ZnAl4", "space_group": "C2/m", "property": "plasma frequency and Fermi velocity", "method": {"name": "r²SCAN", "program": "The DFT code and BoltzTraP2 26.3.1", "known_error": "In our tests on 28 metals, its plasma frequencies missed the measured ones by 13% in the median and were mostly too high, most of all in the magnets Fe and FeSn, at 1.7 and 2.6 times the measured."}, "notes": ["BoltzTraP2 interpolated the bands from 12517 irreducible k-points. The sums over the Fermi surface are at 300 K, without spin–orbit coupling. The plasma frequency is Drude's, unscreened. All electrons are taken to have one mean free path λ, which isn't calculated. Correlations that make electrons heavier are left out."], "values": {"plasma_frequency_eV": 7.31, "rms_fermi_velocity_1e5_m_per_s": 12.6, "resistivity_times_mean_free_path_1e-16_ohm_m2": 11.9, "lowest_plasma_frequency_eV": 6.66, "highest_plasma_frequency_eV": 7.74, "resistivity_times_mean_free_path_along_best_axis_1e-16_ohm_m2": 10.6, "resistivity_times_mean_free_path_along_worst_axis_1e-16_ohm_m2": 13.9}, "structure": {"cell": {"a": 8.469, "b": 4.164, "c": 11.254, "beta": 101.63}, "sites": [["Ag", "2a", 0, 0, 0], ["Ag", "4i", 0.0035, 0, 0.7419], ["Ag", "4i", 0.3322, 0, 0.5815], ["Ag", "4i", 0.3338, 0, 0.8397], ["Zn", "2c", 0, 0, 0.5], ["Al", "4i", 0.3326, 0, 0.3358], ["Al", "4i", 0.3333, 0, 0.0851]], "relaxed_in": "r²SCAN", "starting_structure": "a calculated one from the Alexandria database"}, "ground_state": {"method": "r²SCAN", "program": "dft", "energy_above_hull_meV_per_atom": 31, "magnetic_order": "none"}, "notes_on_the_results": {"notes": ["The plasma frequency is 7.74 eV at 12° from a, 7.49 along b and 6.66 at 12° from the normal to the ab plane, with a root mean square of 7.31. On their own k-mesh, these sums have 0.21 states per eV and atom at the Fermi level.", "The resistivity times λ is 10.6 × 10⁻¹⁶ Ω m² at 13° from a, 11.7 along b and 13.9 at 13° from the normal to the ab plane, with a harmonic mean of 11.9."]}, "run_times": {"this_property": ["r²SCAN single point with band energies, 33 runs (12 atoms, 240 k-points): from 8 s (bands at 111 k-points) to 31 s (bands at 834 k-points) on 16 vCPUs (AMD EPYC), summing to 13 min.", "BoltzTraP2, band interpolation and Boltzmann transport, 4 runs (12 atoms): from 14 s (8 bands, 111 irreducible k-points) to 31 s (9 bands, 2,225 irreducible k-points) on 4 vCPUs (Intel Xeon), summing to 77 s.", "BoltzTraP2, band interpolation and Boltzmann transport, 2 runs (12 atoms, 9 bands): 98 s (5,906 irreducible k-points) and 7.8 min (12,517 irreducible k-points) on 32 vCPUs.", "Together these used 8.6 vCPU-hours."]}}